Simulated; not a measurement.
{"formula": "K8BeZr6Cl20", "space_group": "Fm-3m", "property": "relaxed structure and formation energy", "method": {"name": "r²SCAN+rVV10", "program": "dft"}, "notes": ["A learned potential took the relaxation's first steps, and DFT finished it. No distortion of lower symmetry was looked for, except any that an order of spins or orbitals brings, so the crystal may be unstable against one.", "The hull is built from a list of measured and predicted phases of these elements, in the same method. Most of those were relaxed by a learned potential and then loosely by DFT, which in a few left the potential's cell as it was.", "In our tests the cohesive energies of 22 transition metals missed by 0.4 eV per atom on average, and a compound carries its elements' errors in proportion.", "A label such as Cl1 counts that element's sites, in the structure's order.", "Our list of phases has no other structure of this formula, so none was compared.", "The gap of a halide in r²SCAN+rVV10 is typically 25 to 35% too narrow, by our tests."], "structure": {"cell": {"a": 15.4}, "sites": [["K", "32f", 0.3597, 0.3597, 0.3597], ["Be", "4a", 0, 0, 0], ["Zr", "24e", 0.1516, 0, 0], ["Cl", "8c", 0.25, 0.25, 0.25], ["Cl", "24e", 0.3241, 0, 0], ["Cl", "48h", 0, 0.1679, 0.1679]], "relaxed_in": "r²SCAN+rVV10", "before_relaxation": {"source": "a guess, made by putting other elements into another crystal's structure, and relaxing or resizing it with learned potentials", "space_group": "Fm-3m", "cell": {"a": 15.6}, "sites": [["K", "32f", 0.3596, 0.3596, 0.3596], ["Be", "4a", 0, 0, 0], ["Zr", "24e", 0.1501, 0, 0], ["Cl", "8c", 0.25, 0.25, 0.25], ["Cl", "24e", 0.3227, 0, 0], ["Cl", "48h", 0, 0.1661, 0.1661]]}}, "values": {"formation_energy_eV_per_atom": -2.146, "energy_above_hull_meV_per_atom": 0, "cohesive_energy_eV_per_atom": 4.24, "band_gap_eV": 1.13, "gap_is_direct": false, "least_direct_gap_eV": 1.27, "density_g_per_cm3": 2.87, "volume_Å3_per_atom": 26.09, "magnetic_order": "none", "dimensions_of_bonding": 3, "is_polar": false, "nearest_neighbours_Å": {"Be–Zr": 2.33, "Zr–Cl": 2.6, "K–Cl": 2.93}, "neighbours": {"K": "10 Cl (1 at 2.93, 3 at 3.10 and 6 at 3.68 Å)", "Be": "6 Zr at 2.33 Å [octahedron]", "Zr": "1 Be at 2.33 Å, 5 Cl (4 at 2.60 and 1 at 2.66 Å) and 4 Zr at 3.30 Å", "Cl1": "4 K at 2.93 Å", "Cl2": "1 Zr at 2.66 Å and 4 K at 3.10 Å", "Cl3": "2 Zr at 2.60 Å (79° apart) and 4 K at 3.68 Å"}, "lowest_mixture_of_other_formulas": [{"formula": "K3BeZr6Cl15", "space_group": "C2/c", "share_of_atoms": 0.714, "formation_energy_eV_per_atom": -2.06, "structure_is_from": "the Materials Project"}, {"formula": "KCl", "space_group": "Fm-3m", "share_of_atoms": 0.286, "formation_energy_eV_per_atom": -2.288, "structure_is_from": "the Materials Project"}], "energy_above_that_mixture_meV_per_atom": -21}, "notes_on_the_results": {"notes": ["Through its 5 Cl, Zr shares corners with 4 Zr (Zr–Cl–Zr 79°). That count leaves out K and Be.", "The formation energy is relative to bcc K, hcp Be, ω-Zr (lower in r²SCAN+rVV10 than its usual form) and Cl₂ molecules.", "The relaxed crystal is itself among the listed phases, one built by analogy with a form of K₈BeZr₆Br₂₀.", "No lower state came from starting with parallel or opposed spins.", "The band gap is indirect, from X to Γ. The least direct gap lies at Γ."], "on_the_method": {"known_error": "On compounds with a large volume per atom in our tests, it missed measured formation enthalpies by 0.06 eV per atom and volumes by 1.7% on average. Its competing phases and elements may have used any of our builds. Put on one zero, their energies agreed within 0.13 meV per atom in nine of ten, but about one magnetic run in fifty ended in another state."}}, "run_times": {"relaxation_and_ground_state": ["The learned potential PET-MAD, first guess at the structure, which DFT may not use (35 atoms): 11 s on 4 vCPUs (Intel Xeon).", "r²SCAN+rVV10 single point, 2 runs (35 atoms): 14 s (16 k-points, light settings) and 38 s (2×2×2 k-mesh, spin-polarised) on 4 vCPUs (Intel Xeon).", "r²SCAN+rVV10 single point, 2 runs (35 atoms): 12 s (4×4×4 k-mesh) and 33 s (16 k-points, spin-polarised, light settings) on 16 vCPUs (Intel Xeon).", "r²SCAN+rVV10 relaxation (35 atoms, 2×2×2 k-mesh, 5 steps): 9 s on 16 vCPUs (Intel Xeon).", "r²SCAN+rVV10 single point with band energies, 2 runs (35 atoms, 16 k-points): 8 s (bands at 5 k-points) and 21 s (bands at 8 k-points) on 16 vCPUs (Intel Xeon).", "Together these used 26 vCPU-minutes."]}}